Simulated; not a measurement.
{"series": "on α-cristobalite SiO₂(101) with 4.9 single silanols per nm²: first WCl₅ binds at O–H and loses Cl as HCl; and in this step HY replaces the grafted group's Cl with Y, releasing HCl", "what_changes": "the molecule HY", "about": "These values are gathered from the members' own records, and the series may have further members that aren't given here. A pair of members is compared in the methods that have both. The methods disagree on it if two put it in opposite orders, each by more than any stated margin, and it's otherwise too close to tell if one is within that margin. Signs are counted likewise. A percentage is null where the mean size is within the margin. Agreement between methods doesn't show that they're right.", "quantities": [{"quantity": "the barrier from the lowest earlier minimum on the surface to the saddle, in eV", "methods_and_checks": ["Plane-wave PAW DFT on slabs in the DFT code, with no zero-point terms. A learned potential proposed the structures, r²SCAN+rVV10 converged them, and any other method is a single point on those. This sort of step missed our check against measurements. Against 4 measured apparent activation energies, of silanes with silica's OH and of water with Al–CH₃, with zero-point terms added, r²SCAN+rVV10 was off by 0.27 eV on average (31% of their mean size), and too low in 2. On the same structures the error was 0.26 eV (30%) in HSE06-D3(BJ), 0.28 eV (33%) in rev-vdW-DF2, 0.48 eV (56%) in RPBE. Of 5 differences over 0.3 eV between those cases, r²SCAN+rVV10 had the right sign in 3, and was off by 0.45 eV (55%) on average. One reference was measured in supercritical CO₂, and one is our slope through two measured rates. No barrier of a metal precursor, or on a nitride, was checked. As a rough test of energies, one molecule's ligand exchanges in r²SCAN+rVV10 released this share of a whole cycle's measured heat, which includes the film's condensation: 72% for Al₂O₃. RPBE has no dispersion term, so can put a state that dispersion binds, as it does a large adsorbed molecule, far too high. The methods' agreement is therefore also counted without it. A value “on a cluster” is a hybrid's on the slab, corrected to the named method on a cluster that is cut from it, and so isn't independent of that hybrid's."], "members": [{"member": "H₂", "r²SCAN+rVV10": 1.07, "HSE06-D3(BJ)": 0.95, "rev-vdW-DF2": 1.08, "RPBE": 0.85, "ωB97M-V on a cluster": 1.15}, {"member": "H₂O", "note": "Its own record lists a doubt. Its saddle is very loose, or another motion's.", "r²SCAN+rVV10": 1.11, "HSE06-D3(BJ)": 1.15, "rev-vdW-DF2": 1.04, "RPBE": 0.98, "ωB97M-V on a cluster": 1.11}, {"member": "H₂O₂", "note": "Its own record lists a doubt. Its saddle is very loose, or another motion's.", "r²SCAN+rVV10": 1.12, "HSE06-D3(BJ)": 1.18, "rev-vdW-DF2": 0.95, "RPBE": 0.7, "ωB97M-V on a cluster": 1.24}, {"member": "H₂S", "note": "Its own record lists a doubt. Its saddle is very loose, or another motion's.", "r²SCAN+rVV10": 0.76, "HSE06-D3(BJ)": 0.77, "rev-vdW-DF2": 0.75, "RPBE": 0.7, "ωB97M-V on a cluster": 0.78}, {"member": "NH₃", "note": "Its own record lists a doubt. Its saddle is very loose, or another motion's.", "r²SCAN+rVV10": 1.67, "HSE06-D3(BJ)": 1.55, "rev-vdW-DF2": 1.53, "RPBE": 1.17, "ωB97M-V on a cluster": 1.57}, {"member": "N₂H₄", "note": "Its own record lists a doubt. Its saddle is very loose, or another motion's.", "r²SCAN+rVV10": 1.33, "HSE06-D3(BJ)": 1.38, "rev-vdW-DF2": 1.29, "RPBE": 1.32, "ωB97M-V on a cluster": 1.3}], "agreement": {"margin": 0.03, "all methods but RPBE and ωB97M-V on a cluster": {"on_each_member's_sign": {"agree": 6, "disagree": 0}, "on_each_pair's_order": {"agree": 12, "disagree": 2, "too_close_to_tell": 1}}, "all methods": {"on_each_member's_sign": {"agree": 6, "disagree": 0}, "on_each_pair's_order": {"agree": 10, "disagree": 4, "too_close_to_tell": 1}}, "HSE06-D3(BJ) against r²SCAN+rVV10": {"on_each_member's_sign": {"agree": 6, "disagree": 0}, "on_each_pair's_order": {"agree": 14, "disagree": 0, "too_close_to_tell": 1}, "mean_difference": -0.0133, "mean_absolute_difference_as_percent_of_the_mean_size": 5.7, "mean_absolute_difference_in_changes_between_members_as_percent_of_their_mean_size": 27.0}, "rev-vdW-DF2 against r²SCAN+rVV10": {"on_each_member's_sign": {"agree": 6, "disagree": 0}, "on_each_pair's_order": {"agree": 12, "disagree": 2, "too_close_to_tell": 1}, "mean_difference": -0.07, "mean_absolute_difference_as_percent_of_the_mean_size": 6.2, "mean_absolute_difference_in_changes_between_members_as_percent_of_their_mean_size": 24.7}, "RPBE against r²SCAN+rVV10": {"on_each_member's_sign": {"agree": 6, "disagree": 0}, "on_each_pair's_order": {"agree": 11, "disagree": 2, "too_close_to_tell": 2}, "mean_difference": -0.223, "mean_absolute_difference_as_percent_of_the_mean_size": 19.0, "mean_absolute_difference_in_changes_between_members_as_percent_of_their_mean_size": 67.8}, "ωB97M-V on a cluster against r²SCAN+rVV10": {"on_each_member's_sign": {"agree": 6, "disagree": 0}, "on_each_pair's_order": {"agree": 13, "disagree": 1, "too_close_to_tell": 1}, "mean_difference": 0.015, "mean_absolute_difference_as_percent_of_the_mean_size": 5.0, "mean_absolute_difference_in_changes_between_members_as_percent_of_their_mean_size": 27.2}}}, {"quantity": "the largest rise on the whole way from the reactants to the products, any desorption included, in eV", "methods_and_checks": ["Plane-wave PAW DFT on slabs in the DFT code, with no zero-point terms. A learned potential proposed the structures, r²SCAN+rVV10 converged them, and any other method is a single point on those. This sort of step missed our check against measurements. Against 4 measured apparent activation energies, of silanes with silica's OH and of water with Al–CH₃, with zero-point terms added, r²SCAN+rVV10 was off by 0.27 eV on average (31% of their mean size), and too low in 2. On the same structures the error was 0.26 eV (30%) in HSE06-D3(BJ), 0.28 eV (33%) in rev-vdW-DF2, 0.48 eV (56%) in RPBE. Of 5 differences over 0.3 eV between those cases, r²SCAN+rVV10 had the right sign in 3, and was off by 0.45 eV (55%) on average. One reference was measured in supercritical CO₂, and one is our slope through two measured rates. No barrier of a metal precursor, or on a nitride, was checked. As a rough test of energies, one molecule's ligand exchanges in r²SCAN+rVV10 released this share of a whole cycle's measured heat, which includes the film's condensation: 72% for Al₂O₃. RPBE has no dispersion term, so can put a state that dispersion binds, as it does a large adsorbed molecule, far too high. The methods' agreement is therefore also counted without it. A value “on a cluster” is a hybrid's on the slab, corrected to the named method on a cluster that is cut from it, and so isn't independent of that hybrid's."], "members": [{"member": "H₂", "r²SCAN+rVV10": 1.18, "HSE06-D3(BJ)": 0.95, "rev-vdW-DF2": 1.13, "RPBE": 0.87, "ωB97M-V on a cluster": 1.15}, {"member": "H₂O", "note": "Its own record lists a doubt.", "r²SCAN+rVV10": 1.56, "HSE06-D3(BJ)": 1.48, "rev-vdW-DF2": 1.41, "RPBE": 0.98, "ωB97M-V on a cluster": 1.44}, {"member": "H₂O₂", "note": "Its own record lists a doubt.", "r²SCAN+rVV10": 1.21, "HSE06-D3(BJ)": 1.23, "rev-vdW-DF2": 1.05, "RPBE": 0.7, "ωB97M-V on a cluster": 1.24}, {"member": "H₂S", "note": "Its own record lists a doubt.", "r²SCAN+rVV10": 0.94, "HSE06-D3(BJ)": 0.87, "rev-vdW-DF2": 0.85, "RPBE": 0.7, "ωB97M-V on a cluster": 0.86}, {"member": "NH₃", "note": "Its own record lists a doubt.", "r²SCAN+rVV10": 1.85, "HSE06-D3(BJ)": 1.77, "rev-vdW-DF2": 1.71, "RPBE": 1.17, "ωB97M-V on a cluster": 1.74}, {"member": "N₂H₄", "note": "Its own record lists a doubt.", "r²SCAN+rVV10": 1.83, "HSE06-D3(BJ)": 1.75, "rev-vdW-DF2": 1.68, "RPBE": 1.32, "ωB97M-V on a cluster": 1.77}], "agreement": {"margin": 0.03, "all methods but RPBE and ωB97M-V on a cluster": {"on_each_member's_sign": {"agree": 6, "disagree": 0}, "on_each_pair's_order": {"agree": 13, "disagree": 1, "too_close_to_tell": 1}}, "all methods": {"on_each_member's_sign": {"agree": 6, "disagree": 0}, "on_each_pair's_order": {"agree": 12, "disagree": 1, "too_close_to_tell": 2}}, "HSE06-D3(BJ) against r²SCAN+rVV10": {"on_each_member's_sign": {"agree": 6, "disagree": 0}, "on_each_pair's_order": {"agree": 13, "disagree": 0, "too_close_to_tell": 2}, "mean_difference": -0.0867, "mean_absolute_difference_as_percent_of_the_mean_size": 6.5, "mean_absolute_difference_in_changes_between_members_as_percent_of_their_mean_size": 18.7}, "rev-vdW-DF2 against r²SCAN+rVV10": {"on_each_member's_sign": {"agree": 6, "disagree": 0}, "on_each_pair's_order": {"agree": 13, "disagree": 0, "too_close_to_tell": 2}, "mean_difference": -0.123, "mean_absolute_difference_as_percent_of_the_mean_size": 8.6, "mean_absolute_difference_in_changes_between_members_as_percent_of_their_mean_size": 10.8}, "RPBE against r²SCAN+rVV10": {"on_each_member's_sign": {"agree": 6, "disagree": 0}, "on_each_pair's_order": {"agree": 12, "disagree": 0, "too_close_to_tell": 3}, "mean_difference": -0.472, "mean_absolute_difference_as_percent_of_the_mean_size": 33.0, "mean_absolute_difference_in_changes_between_members_as_percent_of_their_mean_size": 43.9}, "ωB97M-V on a cluster against r²SCAN+rVV10": {"on_each_member's_sign": {"agree": 6, "disagree": 0}, "on_each_pair's_order": {"agree": 13, "disagree": 0, "too_close_to_tell": 2}, "mean_difference": -0.0617, "mean_absolute_difference_as_percent_of_the_mean_size": 5.0, "mean_absolute_difference_in_changes_between_members_as_percent_of_their_mean_size": 14.7}}}, {"quantity": "the saddle's energy from the gas, in eV", "methods_and_checks": ["Plane-wave PAW DFT on slabs in the DFT code, with no zero-point terms. A learned potential proposed the structures, r²SCAN+rVV10 converged them, and any other method is a single point on those. This sort of step missed our check against measurements. Against 4 measured apparent activation energies, of silanes with silica's OH and of water with Al–CH₃, with zero-point terms added, r²SCAN+rVV10 was off by 0.27 eV on average (31% of their mean size), and too low in 2. On the same structures the error was 0.26 eV (30%) in HSE06-D3(BJ), 0.28 eV (33%) in rev-vdW-DF2, 0.48 eV (56%) in RPBE. Of 5 differences over 0.3 eV between those cases, r²SCAN+rVV10 had the right sign in 3, and was off by 0.45 eV (55%) on average. One reference was measured in supercritical CO₂, and one is our slope through two measured rates. No barrier of a metal precursor, or on a nitride, was checked. As a rough test of energies, one molecule's ligand exchanges in r²SCAN+rVV10 released this share of a whole cycle's measured heat, which includes the film's condensation: 72% for Al₂O₃. RPBE has no dispersion term, so can put a state that dispersion binds, as it does a large adsorbed molecule, far too high. The methods' agreement is therefore also counted without it. A value “on a cluster” is a hybrid's on the slab, corrected to the named method on a cluster that is cut from it, and so isn't independent of that hybrid's."], "members": [{"member": "H₂", "r²SCAN+rVV10": 0.98, "HSE06-D3(BJ)": 0.83, "rev-vdW-DF2": 1.0, "RPBE": 0.87, "ωB97M-V on a cluster": 1.04}, {"member": "H₂O", "note": "Its own record lists a doubt. Its saddle is very loose, or another motion's.", "r²SCAN+rVV10": -0.24, "HSE06-D3(BJ)": -0.2, "rev-vdW-DF2": -0.19, "RPBE": 0.0, "ωB97M-V on a cluster": -0.21}, {"member": "H₂O₂", "note": "Its own record lists a doubt. Its saddle is very loose, or another motion's.", "r²SCAN+rVV10": -0.15, "HSE06-D3(BJ)": -0.03, "rev-vdW-DF2": -0.23, "RPBE": -0.06, "ωB97M-V on a cluster": 0.07}, {"member": "H₂S", "note": "Its own record lists a doubt. Its saddle is very loose, or another motion's.", "r²SCAN+rVV10": -0.11, "HSE06-D3(BJ)": -0.2, "rev-vdW-DF2": -0.08, "RPBE": 0.17, "ωB97M-V on a cluster": -0.03}, {"member": "NH₃", "note": "Its own record lists a doubt. Its saddle is very loose, or another motion's.", "r²SCAN+rVV10": -0.01, "HSE06-D3(BJ)": -0.19, "rev-vdW-DF2": -0.05, "RPBE": -0.19, "ωB97M-V on a cluster": -0.1}, {"member": "N₂H₄", "note": "Its own record lists a doubt. Its saddle is very loose, or another motion's.", "r²SCAN+rVV10": -0.48, "HSE06-D3(BJ)": -0.42, "rev-vdW-DF2": -0.38, "RPBE": 0.11, "ωB97M-V on a cluster": -0.47}], "agreement": {"margin": 0.03, "all methods but RPBE and ωB97M-V on a cluster": {"on_each_member's_sign": {"agree": 4, "disagree": 0, "too_close_to_tell": 2}, "on_each_pair's_order": {"agree": 9, "disagree": 3, "too_close_to_tell": 3}}, "all methods": {"on_each_member's_sign": {"agree": 1, "disagree": 3, "too_close_to_tell": 2}, "on_each_pair's_order": {"agree": 6, "disagree": 8, "too_close_to_tell": 1}}, "HSE06-D3(BJ) against r²SCAN+rVV10": {"on_each_member's_sign": {"agree": 4, "disagree": 0, "too_close_to_tell": 2}, "on_each_pair's_order": {"agree": 10, "disagree": 2, "too_close_to_tell": 3}, "mean_difference": -0.0333, "mean_absolute_difference_as_percent_of_the_mean_size": 32.5, "mean_absolute_difference_in_changes_between_members_as_percent_of_their_mean_size": 28.1}, "rev-vdW-DF2 against r²SCAN+rVV10": {"on_each_member's_sign": {"agree": 5, "disagree": 0, "too_close_to_tell": 1}, "on_each_pair's_order": {"agree": 13, "disagree": 1, "too_close_to_tell": 1}, "mean_difference": 0.0133, "mean_absolute_difference_as_percent_of_the_mean_size": 16.2, "mean_absolute_difference_in_changes_between_members_as_percent_of_their_mean_size": 14.7}, "RPBE against r²SCAN+rVV10": {"on_each_member's_sign": {"agree": 2, "disagree": 2, "too_close_to_tell": 2}, "on_each_pair's_order": {"agree": 8, "disagree": 7}, "mean_difference": 0.152, "mean_absolute_difference_as_percent_of_the_mean_size": 75.6, "mean_absolute_difference_in_changes_between_members_as_percent_of_their_mean_size": 64.4}, "ωB97M-V on a cluster against r²SCAN+rVV10": {"on_each_member's_sign": {"agree": 3, "disagree": 1, "too_close_to_tell": 2}, "on_each_pair's_order": {"agree": 12, "disagree": 3}, "mean_difference": 0.0517, "mean_absolute_difference_as_percent_of_the_mean_size": 24.9, "mean_absolute_difference_in_changes_between_members_as_percent_of_their_mean_size": 22.3}}}, {"quantity": "the adsorption energy, in eV", "methods_and_checks": ["Plane-wave PAW DFT on slabs in the DFT code, with no zero-point terms. A learned potential proposed the structures, r²SCAN+rVV10 converged them, and any other method is a single point on those. This sort of step missed our check against measurements. Against 4 measured apparent activation energies, of silanes with silica's OH and of water with Al–CH₃, with zero-point terms added, r²SCAN+rVV10 was off by 0.27 eV on average (31% of their mean size), and too low in 2. On the same structures the error was 0.26 eV (30%) in HSE06-D3(BJ), 0.28 eV (33%) in rev-vdW-DF2, 0.48 eV (56%) in RPBE. Of 5 differences over 0.3 eV between those cases, r²SCAN+rVV10 had the right sign in 3, and was off by 0.45 eV (55%) on average. One reference was measured in supercritical CO₂, and one is our slope through two measured rates. No barrier of a metal precursor, or on a nitride, was checked. As a rough test of energies, one molecule's ligand exchanges in r²SCAN+rVV10 released this share of a whole cycle's measured heat, which includes the film's condensation: 72% for Al₂O₃. RPBE has no dispersion term, so can put a state that dispersion binds, as it does a large adsorbed molecule, far too high. The methods' agreement is therefore also counted without it. A value “on a cluster” is a hybrid's on the slab, corrected to the named method on a cluster that is cut from it, and so isn't independent of that hybrid's."], "members": [{"member": "H₂", "r²SCAN+rVV10": -0.09, "HSE06-D3(BJ)": -0.11, "rev-vdW-DF2": -0.08, "RPBE": 0.02, "ωB97M-V on a cluster": -0.11}, {"member": "H₂O", "note": "Its own record lists a doubt. In its adsorbed state a bond of the surface's own has already changed.", "r²SCAN+rVV10": -1.35, "HSE06-D3(BJ)": -1.35, "rev-vdW-DF2": -1.23, "RPBE": -0.98, "ωB97M-V on a cluster": -1.32}, {"member": "H₂O₂", "note": "Its own record lists a doubt. In its adsorbed state a bond of the surface's own has already changed.", "r²SCAN+rVV10": -1.27, "HSE06-D3(BJ)": -1.21, "rev-vdW-DF2": -1.18, "RPBE": -0.76, "ωB97M-V on a cluster": -1.17}, {"member": "H₂S", "note": "Its own record lists a doubt. In its adsorbed state a bond of the surface's own has already changed.", "r²SCAN+rVV10": -0.87, "HSE06-D3(BJ)": -0.97, "rev-vdW-DF2": -0.83, "RPBE": -0.53, "ωB97M-V on a cluster": -0.81}, {"member": "NH₃", "note": "Its own record lists a doubt. In its adsorbed state a bond of the surface's own has already changed.", "r²SCAN+rVV10": -1.68, "HSE06-D3(BJ)": -1.74, "rev-vdW-DF2": -1.58, "RPBE": -1.36, "ωB97M-V on a cluster": -1.67}, {"member": "N₂H₄", "note": "Its own record lists a doubt. In its adsorbed state a bond of the surface's own has already changed.", "r²SCAN+rVV10": -1.81, "HSE06-D3(BJ)": -1.8, "rev-vdW-DF2": -1.68, "RPBE": -1.21, "ωB97M-V on a cluster": -1.77}], "agreement": {"margin": 0.03, "all methods but RPBE and ωB97M-V on a cluster": {"on_each_member's_sign": {"agree": 6, "disagree": 0}, "on_each_pair's_order": {"agree": 15, "disagree": 0}}, "all methods": {"on_each_member's_sign": {"agree": 5, "disagree": 0, "too_close_to_tell": 1}, "on_each_pair's_order": {"agree": 14, "disagree": 1}}, "HSE06-D3(BJ) against r²SCAN+rVV10": {"on_each_member's_sign": {"agree": 6, "disagree": 0}, "on_each_pair's_order": {"agree": 15, "disagree": 0}, "mean_difference": -0.0183, "mean_absolute_difference_as_percent_of_the_mean_size": 3.5, "mean_absolute_difference_in_changes_between_members_as_percent_of_their_mean_size": 9.3}, "rev-vdW-DF2 against r²SCAN+rVV10": {"on_each_member's_sign": {"agree": 6, "disagree": 0}, "on_each_pair's_order": {"agree": 15, "disagree": 0}, "mean_difference": 0.0817, "mean_absolute_difference_as_percent_of_the_mean_size": 6.9, "mean_absolute_difference_in_changes_between_members_as_percent_of_their_mean_size": 7.7}, "RPBE against r²SCAN+rVV10": {"on_each_member's_sign": {"agree": 5, "disagree": 0, "too_close_to_tell": 1}, "on_each_pair's_order": {"agree": 14, "disagree": 1}, "mean_difference": 0.375, "mean_absolute_difference_as_percent_of_the_mean_size": 31.8, "mean_absolute_difference_in_changes_between_members_as_percent_of_their_mean_size": 27.5}, "ωB97M-V on a cluster against r²SCAN+rVV10": {"on_each_member's_sign": {"agree": 6, "disagree": 0}, "on_each_pair's_order": {"agree": 15, "disagree": 0}, "mean_difference": 0.0367, "mean_absolute_difference_as_percent_of_the_mean_size": 3.7, "mean_absolute_difference_in_changes_between_members_as_percent_of_their_mean_size": 6.8}}}, {"quantity": "the reaction energy, in eV"}]}